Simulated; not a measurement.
{"formula": "YSc2ZrO", "space_group": "P4/mmm", "property": "optical response and colour of a metal", "method": {"name": "r²SCAN", "program": "dft", "known_error": "In our tests on 21 metals, its reflectance near 633 nm missed the measured one by 4 percentage points in the median, but by 19 to 28 in copper, TiN and AuAl₂, and in an earlier test by 38 in VN."}, "notes": ["The spectrum is that of independent particles, without local fields or spin–orbit coupling. The free electrons' damping isn't calculated, but taken as 0.1 eV. The transitions between bands are smeared by 0.1 eV, and their lifetimes, which would smooth peaks and dips, are left out.", "A reflectance is a flat surface's at normal incidence, and the colour is that of its mirror reflection in daylight. They and ε are means over polarisations. The film is free-standing and has that mean ε, and the sunlight is AM1.5G. The sphere is far smaller than the wavelength, and a value for a range is a mean over photon energy.", "These are the figures of the magnetic order that is given, and can change much with that order. The plasma energy and colour can be far off if the moments are false. Its magnetic order, with its orbitals, has less symmetry than the structure, and so adds to any difference between polarisations. Domains, or warmth, would average that part out.", "The lowest plasmon is taken as the first energy at which ε₁ rises through zero with an ε₂ under 2, or under 5 if that zero is sharp. The strongest peak of energy loss can lie far higher. Over 8 eV ε₁ often grazes zero, so the plasmon can be many eV wide, and another zero could have counted. Its energy hasn't been tested against measurement.", "The remaining notes are on the crystal's structure and ground state.", "r²SCAN can give a metal moments that are too large, or that the real one lacks, and can choose the wrong order."], "caution": "The crystal's structure or ground state is in some doubt; see the notes after the results.", "values": {"unscreened_plasma_energy_of_free_electrons_eV": 2.39, "polarisation_of_plasmon_and_onset": "none, as they are those of the mean ε", "lowest_plasmon_eV": 8.11, "interband_onset_eV": null, "reflectance_percent": {"450 nm": 48, "550 nm": 47, "633 nm": 52, "650 nm": 53}, "permittivity_at_633_nm": {"ε1": -2.5, "ε2": 15}, "interband_ε2": {"0.5 eV": 63, "0.75 eV": 51, "1 eV": 35, "1.25 eV": 23, "1.5 eV": 18, "2 eV": 15, "3 eV": 11, "5 eV": 6.4}, "plasmonic_quality_−ε1/ε2_at_633_nm": 0.17, "colour_CIELAB": {"L*": 75, "a*": 4, "b*": 0, "C*": 4}, "sunlight_absorbed_by_an_opaque_piece_percent": 44, "daylight_through_a_10_nm_film_percent": 33, "width_of_hyperbolic_range_eV": null, "absorption_of_a_small_sphere_in_water_um2_per_um3": {"400 to 700 nm": 20, "700 to 1350 nm": 6.6}, "mean_interband_ε2_from_800_to_2500_nm": 36}, "structure": {"cell": {"a": 4.476, "c": 5.003}, "sites": [["Y", "1a", 0, 0, 0], ["Sc", "2e", 0, 0.5, 0.5], ["Zr", "1c", 0.5, 0.5, 0], ["O", "1b", 0, 0, 0.5]], "relaxed_in": "r²SCAN", "starting_structure": "a calculated one from the Alexandria database"}, "ground_state": {"method": "r²SCAN", "program": "dft", "energy_above_hull_meV_per_atom": 123, "magnetic_order": "ferromagnetic"}, "notes_on_the_results": {"notes": ["The mean ε₁ first rises through zero at 0.42 eV, but with an ε₂ of 75 that is too damped to count as a plasmon. The lowest zero that is sharp, or has little loss, is the plasmon at 8.11 eV.", "The mean ε₂ of the transitions between bands is already over 1 at 0.3 eV, the lowest energy that is looked at, so no onset is given. A clear window, in which it stays under 1 just above the plasmon, is looked for only where the plasmon lies under 5 eV.", "At 633 nm, depending on the polarisation, the reflectance runs from 48 to 55%, a contrast of 7 points.", "The absorption of a small sphere of it in water has no strong, clear peak between 0.5 and 5 eV, but rises to 72 μm² per μm³ by 5 eV. The sphere's plasmon needs ε₁ near −3.5 and a small ε₂.", "From 2.12 eV to 2.74 eV, ε₁ is negative for one polarisation and positive for another, and that is the widest of several such stretches. But to count as hyperbolic it has to be larger in size than ε₂ in both, and no such range is 0.05 eV wide. Within that stretch it comes nearest at 2.48 eV, where ε is 1.3 + 12i across c and −3.3 + 12i along c.", "The order of its spins splits polarisations that the structure makes alike, so its contrast between polarisations and any hyperbolic range may owe something to that order, and aren't given as values.", "The remaining notes are on the crystal's structure and ground state.", "In its magnetic order, a distortion shifts atoms by up to 0.07 Å, which is averaged out in the structure that is given."]}, "run_times": {"this_property": ["r²SCAN single point with independent-particle optics (10 atoms, 432 k-points, 151 bands, k·p interpolation between the k-points, spin-polarised): 90 s on 16 vCPUs (Intel Xeon)."]}}